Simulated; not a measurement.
{"formula": "BiSbTe3", "space_group": "P2_1/m", "property": "surface energy and band edges", "of": {"face": "(1 0 -2)", "termination": "Te, with BiTe at 2.14 Å, Sb at 2.74 Å and Te at 3.25 Å beneath it as cut"}, "method": {"name": "r²SCAN+rVV10 on a slab, with HSE06 for the band edges that are marked so", "program": "dft", "known_error": "In our tests on ten faces, ionisation energies were on average 0.4 eV off in HSE06 and 0.8 in r²SCAN, and up to 1.1 and 1.7 too low (MgO), and seven faces' affinities 0.3 and 0.4 eV off on average, and up to 0.9 and 1.2; the surface energy is untested."}, "notes": ["The cut isn't flat, but goes round some atoms.", "The cut breaks 2.8 Bi–Te (3.01 Å) and 2.8 Sb–Te (3.18 Å) bonds per nm², for the two new faces together.", "The slab is bare and stoichiometric. A learned potential (PET-OMat) chose its cut and starting positions, from which r²SCAN+rVV10 relaxed it, with its middle held. A reconstruction may have been missed.", "The remaining notes are on the crystal's structure and ground state.", "The ground state's two gaps alone don't show whether spin–orbit coupling has inverted the bands.", "Without spin–orbit coupling, the gap in r²SCAN+rVV10 of a compound of Pb, Bi or Po can be far wider than the real one, as it is in PbTe and Bi₂Te₃.", "With spin–orbit coupling a gap in r²SCAN+rVV10 is usually too narrow, unless the bands are inverted, so it needn't be nearer the real one than the gap without."], "caution": "Some of these results are doubtful; see the notes after them.", "structure": {"cell": {"a": 7.435, "b": 4.305, "c": 11.295, "beta": 100.95}, "sites": [["Bi", "2e", 0.1388, 0.25, 0.1425], ["Sb", "2e", 0.2649, 0.25, 0.5002], ["Te", "2e", 0.5365, 0.25, 0.3373], ["Te", "2e", 0.7418, 0.25, 0.0193], ["Te", "2e", 0.9635, 0.25, 0.6655]], "relaxed_in": "r²SCAN+rVV10", "starting_structure": "a calculated one from the Alexandria database", "slab": {"atoms": 50, "thickness_A": 24.4, "surface_cell": {"a": 4.3, "b": 16.88, "gamma": 90.0}}}, "values": {"surface_energy_J_per_m2": 0.34, "ionisation_energy_eV": 5.17, "electron_affinity_eV": 4.53, "ionisation_energy_hse06_eV": 5.29, "electron_affinity_hse06_eV": 4.49, "gap_at_face_eV": 0.64, "tensile_surface_stress_averaged_over_directions_N_per_m": 0.3, "outer_atoms_move_out_from_slab_middle_A": {"Te": 0.24}}, "ground_state": {"method": "r²SCAN+rVV10", "program": "dft", "energy_above_hull_meV_per_atom": 40, "magnetic_order": "none"}, "notes_on_the_results": {"notes": ["The values leave out spin–orbit coupling, which takes the crystal's gap from 0.64 to 0.22 eV, and can move both band edges. If it inverts the bands, the real face may have states that cross the gap.", "The remaining notes are on the crystal's structure and ground state.", "Another structure of this formula, one from the Materials Project in space group R3m, lies 34 meV per atom below the crystal."]}, "run_times": {"this_property": ["The learned potential PET-OMat, first guess at the structure, which DFT may not use (10 atoms): 7 s on 4 vCPUs (AMD EPYC).", "The learned potential PET-OMat, screening and relaxations of candidate slabs, 3 runs (at most 128 atoms): from 62 s (1 face) to 3.8 min (14 faces) on 16 vCPUs (AMD EPYC), summing to 6.9 min.", "r²SCAN+rVV10 relaxation in a fixed cell, 6 runs (12 k-points, cell with vacuum): from 35 s (20 atoms, 7 steps) to 1.8 min (50 atoms, 8 steps) on 16 vCPUs (AMD EPYC), summing to 6.0 min.", "r²SCAN+rVV10 single point, 15 runs: from 8 s (10 atoms, 126 k-points) to 2.2 min (60 atoms, 35 k-points, cell with vacuum) on 16 vCPUs (AMD EPYC), summing to 11 min.", "r²SCAN+rVV10 single point, 4 runs: from 19 s (10 atoms, 105 k-points) to 30 s (20 atoms, 8 k-points, cell with vacuum) on 4 vCPUs (AMD EPYC), summing to 96 s.", "r²SCAN+rVV10 single point with band energies, 3 runs (bands at 21 k-points, cell with vacuum): from 45 s (30 atoms, 21 k-points) to 2.0 min (50 atoms, 14 k-points) on 16 vCPUs (AMD EPYC), summing to 3.6 min.", "r²SCAN+rVV10 single point with band energies, 2 runs (10 atoms, bands at 1 k-point): 13 s (50 k-points) and 16 s (70 k-points) on 4 vCPUs (AMD EPYC).", "HSE06 single point with band energies (10 atoms, 50 k-points, bands at 8 k-points): 46 s on 16 vCPUs (AMD EPYC).", "HSE06 single point, 3 runs (cell with vacuum): from 17 min (20 atoms, 8 k-points) to 50 min (30 atoms, 4 k-points) on 16 vCPUs (AMD EPYC), summing to 86 min.", "Together these used 31 vCPU-hours.", "These runs were for 5 cuts of its faces together."]}}